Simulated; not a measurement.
{"formula": "Ba2Ga6O11", "space_group": "Pnnm", "property": "point defect", "of": {"defect": "Cl on O's site", "site": ["O", "4g", 0.0605, 0.2989, 0]}, "method": {"name": "r²SCAN supercell at one k-point, searched from several starting structures in PBEsol, relaxed in VASP, given its energies by single points in our DFT code, corrected for its size, and set against HSE06's band edges", "program": "VASP 6.6.1 for the supercells' structures, with our DFT code for their energies, our DFT code for the band edges and the permittivity, and pydefect 0.10.1 for the correction", "known_error": "Twenty donors' levels were 0.15 eV from measured ones on average, but the seven deeper than 0.1 eV were 0.4 off and the worst 1.4; formation energies were 0.5 eV off for Schottky and Frenkel pairs, nearly all in halides, and a like calculation of neutral oxygen vacancies was 0.8 eV off. All those tests but the oxygen vacancies' had VASP's energies for the supercells, and not our DFT code's. The cells weren't relaxed again in our DFT code, which would usually change the energies only slightly. A capture's relaxation and emission peak are more sensitive to that."}, "notes": ["The remaining notes are on the crystal's structure and ground state.", "The gap in r²SCAN is typically 20 to 30% too narrow, by our tests."], "caution": "Some of these results are doubtful; see the notes after them.", "structure": {"cell": {"a": 5.096, "b": 22.998, "c": 8.805}, "sites": [["Ba", "4g", 0.0335, 0.155, 0], ["Ba", "4g", 0.3936, 0.6402, 0], ["Ga", "2a", 0, 0, 0], ["Ga", "2c", 0, 0.5, 0], ["Ga", "4e", 0, 0, 0.3328], ["Ga", "8h", 0.0103, 0.4272, 0.3207], ["Ga", "8h", 0.1137, 0.2868, 0.2058], ["O", "4g", 0.0605, 0.2989, 0], ["O", "4g", 0.3275, 0.0546, 0], ["O", "4g", 0.3279, 0.456, 0], ["O", "8h", 0.0063, 0.6529, 0.3208], ["O", "8h", 0.0278, 0.7835, 0.2632], ["O", "8h", 0.1442, 0.951, 0.1633], ["O", "8h", 0.1777, 0.548, 0.1576]], "relaxed_in": "r²SCAN", "starting_structure": "a calculated one from the Materials Project"}, "values": {"host_band_gap_eV": 4.54, "stable_charges": [1, -1], "further_charges_may_be_stable": true, "transition_levels": [{"charges": "+1/-1", "above_valence_band_eV": 4.02, "below_conduction_band_eV": 0.52}], "formation_energy_with_fermi_level_at_valence_band_top_eV": {"+1": -1.15, "0": 2.9, "-1": 6.89}, "formation_energy_with_fermi_level_in_mid_gap_eV": 1.12, "growth_for_these_energies": {"favours_the_defect": "most", "chemical_potentials_from_elements_at_0_K_eV": {"Cl": -2.88, "O": -3.52}, "in_equilibrium_with": ["solid BaGa₄O₇ (structure by analogy)", "solid BaCl₂ from the Materials Project", "solid GaO from our own calculations"]}, "capture_of_a_carrier": {"charge_before": -1, "captures": "hole", "zero_phonon_line_eV": 4.0, "relaxation_energy_eV": 1.11, "mean_phonon_energy_meV": 56, "huang_rhys_factor": 19.8, "classical_barrier_to_nonradiative_capture_eV": 1.88, "emission_peak_if_radiative_eV": 2.89, "emission_width_at_300_K_eV": 0.66}}, "ground_state": {"method": "r²SCAN", "program": "our DFT code", "energy_above_hull_meV_per_atom": 0, "magnetic_order": "none"}, "notes_on_the_results": {"notes": ["Charges from +1 to −1 were calculated, in a supercell of 152 atoms whose images lie 10.2 Å apart. There, at one mean-value k-point, away from Γ, VASP relaxed 13 defect structures with PBEsol, and then, with r²SCAN, the best at each charge that the defect held. A relaxation stops, often at its first step in the second functional, once it is predicted to gain under 4 meV more in the first or 8 meV in the second, and that gain is counted. One that runs out of steps may have up to 50 meV left. The size correction (after Kumagai and Oba) uses a static permittivity of 11.5 to 13.1 by axis. Of three sites it is on the one that is lowest at a charge of +1, by 0.23 and 0.50 eV in PBEsol. Its other charges were started only there, and on another site its levels may differ. Of the seven sites that O has, only three were calculated.", "Aligned by the mean electrostatic potential, HSE06's valence-band top lies 0.76 eV below r²SCAN's, and its conduction-band bottom 0.34 eV above r²SCAN's, whose gap is 3.44 eV with the supercell's settings. Unless it is said below, a deep level stays put while those edges move, so its depth changes by that edge's shift.", "The formation energies and levels are from single points in our DFT code with r²SCAN, at the same k-point, on the structures that VASP relaxed: the perfect cell's and the defect's at charges of +1, 0 and −1, and also as the trapped electron distorts it. The elements' energies are our DFT code's too, as the chemical potentials are. The structures, the spins, the orbitals that decide which states count and the relaxation that follows a capture are VASP's. So are r²SCAN's own gap and band edges above, and the energy by which the perfect crystal traps a carrier, which therefore compares only roughly with the energies here.", "The level (+1/−1) takes more than one electron at once, but there the charge 0 lies 0.03 eV higher, so near that a negative U isn't shown.", "At a charge of +1, it has 2 Ga at 2.36 Å and 2 Ba at 2.93 to 3.17 Å, where O had 2 Ga at 1.85 Å and 2 Ba at 2.70 to 3.11 Å, and lies 0.3 Å off the site. At a charge of −1, it has 1 Ga at 2.21 Å and 3 Ba at 2.94 to 3.16 Å, where O had 2 Ga at 1.85 Å and 3 Ba at 2.70 to 3.31 Å (of which 1 Ga is now 3.25 Å away), and one Ga atom has moved 1.4 Å away from the defect's site.", "At a charge of −1 the defect can capture a hole from the valence-band top, which frees 4.00 eV. The atoms then move, by 3.2 amu^½ Å in mass-weighted distance, and give 1.11 eV to phonons, so the emission peaks at 2.89 eV. Of that relaxation, 0.19 eV is the correction for the cell's size, mostly for the ions' polarisation beyond it. The motion and its forces are only those within the cell. By the forces that set off that motion, the phonons' mean energy is 56 meV, and so the Huang–Rhys factor is 20. That makes the band 0.59 eV wide at half its height in the cold, and 0.66 eV at 300 K. The two states' parabolas cross 1.9 eV up, which is the classical barrier to capture without light. Any error in HSE06's gap passes into these energies. This capture is at the level (0/−1), 4.00 eV above the valence-band top and 0.54 eV below the conduction-band bottom. That isn't among the levels above, since the state at a charge of 0 misses being stable by 0.03 eV where it comes nearest. In that state, with one unpaired electron and 43% of the atoms' spin on one Ga, it has 2 Ga at 2.22 to 3.00 Å and 2 Ba at 3.00 to 3.13 Å, where O had 2 Ga at 1.85 Å and 2 Ba at 2.70 to 3.11 Å, and one Ga atom has moved 1.2 Å away from the defect's site. Stiff modes rule the phonons' mean energy, so the Huang–Rhys factor is a lower bound. The hole is taken from its band's edge, though by this method it first traps itself in this crystal, by 0.99 eV, which would lower the zero-phonon line by as much. In our tests in GaN, this method's emission peaks were 0.15 to 0.9 eV too low.", "Cl₂ and O₂ are taken as no richer than at 1000 K and 1 bar, and all else is at 0 K. With the Fermi level less than 1.15 eV above the valence-band top its energy is below zero, so it would form until it had pushed the Fermi level back. The supercell's shape and volume were held, and the strain around this Cl reaches its images, so the formation energies may be too high or too low.", "Only the nearest neighbours are listed, so longer bonds may be left out. HSE06 often makes so wide a gap too narrow, by a few tenths of an eV or, in the widest, by over 2 eV, so levels may lie further from one edge or both than is given, and one just inside the true gap may be missed. The edges' error also passes into the formation energies of charged states, and of those with a shallow or localised carrier."]}, "run_times": {"this_property": ["Our DFT code, r²SCAN single point (76 atoms, 15 k-points): 15 s on 16 vCPUs (AMD EPYC).", "Our DFT code, HSE06 single point with band energies (76 atoms, 6 k-points, bands at 1 k-point): 6.0 min on 32 vCPUs (Intel Xeon).", "Our DFT code, r²SCAN single point with band energies (76 atoms, 24 k-points, bands at 4 k-points): 31 s on 16 vCPUs (AMD EPYC).", "Our DFT code, r²SCAN DFPT Γ-point phonons, permittivity and Born charges with their ground state (76 atoms, 15 k-points, further k-points of its own for the field's response): 10 min on 16 vCPUs (AMD EPYC).", "pydefect, finite-size charge corrections, 18 runs: 2 to 7 s each on 4 vCPUs, summing to 58 s.", "Our DFT code, r²SCAN single point, 5 runs (152 atoms, 1 k-point): from 1.8 min (charged cell) to 6.5 min (spin-polarised) on 4 vCPUs (Intel Xeon), summing to 18 min.", "Our DFT code, r²SCAN single point with band energies (76 atoms, 24 k-points, bands at 12 k-points): 2.1 min on 4 vCPUs (Intel Xeon).", "Its runs, timed or not, include those on the perfect crystal, and any on an element, but not those behind its hull of competing phases."]}}